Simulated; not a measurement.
{"formula": "Ra2YbPuO6", "space_group": "Fm-3m", "property": "Bader charges", "method": {"name": "r²SCAN+U (U = 1 eV on Pu), with Bader's analysis of the density", "program": "our DFT code", "known_error": "In our tests on over 100 crystals, our DFT code's and VASP's mean charges of an element differed by 0.01 e in the median, and by about 0.3 e at most, in perchlorates, where our DFT code's match a calculation with all the electrons."}, "notes": ["A Bader charge is not an oxidation state: in a salt it's usually smaller, and in an alloy it also counts how the atoms share the space.", "Our own script averages the atoms' charges, and gives any maximum of the density on a bond between two like atoms of a non-metal or metalloid to those atoms.", "The values leave out spin–orbit coupling.", "The remaining notes are on the crystal's structure and ground state.", "Nearly all the compounds of Ra from which the hull is built are copies of like elements' compounds, so a missing competing phase is likelier than usual.", "r²SCAN binds trivalent Yb too weakly, by about 0.6 eV for each Yb atom beyond its usual error, and divalent YbCl₂ by 0.4, in our tests against measurement. It also puts Yb's filled 4f levels too high, which narrows the gap of a compound of divalent Yb or closes it.", "Beside the open 4f shell of trivalent Ce, Eu or Yb, the gap in r²SCAN+U usually opens at the 4f levels, and was 4 to 8 times too narrow in our tests on five oxides.", "r²SCAN+U can choose the wrong magnetic order, or give one to a crystal that really has none."], "caution": "The crystal's structure or ground state is in some doubt; see the notes after the results.", "values": {"mean_charges_e": {"Ra": 1.61, "Yb": 2.13, "Pu": 2.56, "O": -1.32}, "mean_basin_volumes_Å3": {"Ra": 26.5, "Yb": 11.9, "Pu": 14.2, "O": 14.4}}, "structure": {"cell": {"a": 8.717}, "sites": [["Ra", "8c", 0.25, 0.25, 0.25], ["Yb", "4a", 0, 0, 0], ["Pu", "4b", 0.5, 0.5, 0.5], ["O", "24e", 0.2543, 0, 0]], "relaxed_in": "r²SCAN+U (U = 1 eV on Pu)", "starting_structure": "a guess, made by putting other elements into another crystal's structure, with its cell estimated from like compounds, by learned potentials and a fit to DFT's volumes"}, "ground_state": {"method": "r²SCAN+U", "program": "our DFT code", "energy_above_hull_meV_per_atom": 0, "magnetic_order": "antiferromagnetic"}, "notes_on_the_results": {"notes": ["The remaining notes are on the crystal's structure and ground state.", "The ground state's moments on plutonium are the spins alone, without the orbital moments that spin–orbit coupling brings. The real moments on plutonium, and their order, may be quite different, or they may vanish."]}, "run_times": {"this_property": ["Our DFT code, r²SCAN+U single point with Bader charges (20 atoms, 256 k-points, spin-polarised): 3.5 min on 16 vCPUs (Intel Xeon)."]}}